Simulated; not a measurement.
{"formula": "V5Cr4Pd", "space_group": "P4/mmm", "property": "magnetic ground state among collinear orders", "method": {"name": "r²SCAN", "program": "dft", "known_error": "On metals of V to Ni other than oxides and halides in our tests, it told rightly whether a magnet has a net moment or is an antiferromagnet in 82 of 96, made strong magnets' net moments 14% too large on average, and gave moments to 13 of 22 that have no magnetic order. Its competing phases and elements may have used any of our builds. Put on one zero, their energies agreed within 0.13 meV per atom in nine of ten, but about one magnetic run in fifty ended in another state."}, "notes": ["The moments are spins alone, and a site's is that within a sphere whose radius is about 0.4 of its atom's shortest bond.", "A label such as V1 counts that element's sites, in the structure's order.", "Moments that are too large can reverse the polarisation's sign, as they do in iron.", "r²SCAN puts the magnetic metals Cr, Fe and Co too low in energy beside many of their compounds, so one that has been made can seem unstable, most of all where that element is among its competing phases.", "In our tests r²SCAN made most magnetic metals' net moments too large, a few by over half. A weak moment can be several times too large, and even a large one may not be real."], "caution": "Some of these results are doubtful; see the notes after them.", "values": {"magnetic_order": "ferrimagnetic", "kind_of_order_is_decided_in_this_method": true, "net_moment_μB_per_formula_unit": 0.33, "magnetisation_T": 0.029, "site_moments_μB": {"V1": -1.08, "V2": -1.09, "V3": -1.27, "Cr1": 1.75, "Cr2": 1.59, "Pd": -0.11}, "spin_polarisation_at_fermi_level_percent": -71, "list_of_orders": [{"order": "the ground state's order (spins opposed in all of the Cr2–V3 pairs at 2.46 Å, all of the Cr1–V2 pairs at 2.53 Å, all of the Cr1–V1 pairs at 2.53 Å, all of the Cr2–V2 pairs at 2.54 Å, none of the V3–V3 pairs at 2.93 Å and none at 3.47 Å)", "energy_meV_per_magnetic_atom": -14.5}, {"order": "spins opposed in all of the Cr2–V3 pairs at 2.46 Å, all of the Cr1–V2 pairs at 2.53 Å, all of the Cr1–V1 pairs at 2.53 Å, all of the Cr2–V2 pairs at 2.54 Å, none of the V3–V3 pairs at 2.93 Å and all at 3.47 Å (0.8 μB on V and 1.1 to 1.6 μB on Cr)", "energy_meV_per_magnetic_atom": -4.4}, {"order": "spins opposed in all of the Cr2–V3 pairs at 2.46 Å, all of the Cr1–V2 pairs at 2.53 Å, all of the Cr1–V1 pairs at 2.53 Å, all of the Cr2–V2 pairs at 2.54 Å, none of the V3–V3 pairs at 2.93 Å and all at 3.47 Å (0.8 μB on V and 1.1 to 1.5 μB on Cr)", "energy_meV_per_magnetic_atom": -4.4}, {"order": "spins opposed in all of the Cr2–V3 pairs at 2.46 Å, all of the Cr1–V2 pairs at 2.53 Å, all of the Cr1–V1 pairs at 2.53 Å, none of the Cr2–V2 pairs at 2.54 Å, none of the V3–V3 pairs at 2.93 Å and none at 3.47 Å (0.2 to 0.9 μB on V and 0.6 to 1.3 μB on Cr)", "energy_meV_per_magnetic_atom": 0}]}, "structure": {"cell": {"a": 2.961, "c": 14.951}, "sites": [["V", "1a", 0, 0, 0], ["V", "2g", 0, 0, 0.1963], ["V", "2g", 0, 0, 0.3873], ["Cr", "2h", 0.5, 0.5, 0.0981], ["Cr", "2h", 0.5, 0.5, 0.2952], ["Pd", "1d", 0.5, 0.5, 0.5]], "relaxed_in": "r²SCAN", "starting_structure": "a calculated one from the Alexandria database"}, "ground_state": {"method": "r²SCAN", "program": "dft", "energy_above_hull_meV_per_atom": 52}, "notes_on_the_results": {"notes": ["By their coarse meshes of k-points, the list's energies can be several meV off.", "The polarisation is averaged over about 0.1 eV, and is negative since it favours the minority spin.", "Spins are opposed in all of the Cr2–V3 pairs at 2.51 Å and in all of the Cr1–V1 pairs at 2.56 Å.", "This is the lowest state found from 80 collinear starts. The list's distances and energies, per V or Cr atom, are from rougher runs with fewer k-points, on the structure relaxed from parallel spins. With the two compared states relaxed and with the full k-points, this state lies 19.9 meV per V or Cr atom below the state that parallel spins led to. Some spins of a parallel start turned over by themselves, so there is no relaxed parallel state to compare with. The list leaves out further states, from +0.7 up."]}}